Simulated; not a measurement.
{"material": "amorphous Hf₀.₇Sc₀.₃O₁.₈₅ on 4H-SiC", "family": "amorphous insulators on GaN and silicon carbide", "design": {"channel": "4H-SiC", "host": "Hf", "guest": "Sc", "share": 0.3, "nitrogen": 0}, "what": "one cell of amorphous Hf₀.₇Sc₀.₃O₁.₈₅", "formula": "Hf24Sc10O63", "method": "Quenched from the melt with the learned potential PET-MAD, which also gave the vibrations, and relaxed with its cell in r²SCAN (our DFT code). The gap with vibrations is from one snapshot, so its difference from the gap at rest is noisy. A gap is at Γ. It passes over one filled level for every 20 anions, and up to as many empty ones that are spread over fewer than ten atoms. The optical permittivity is from r²SCAN in VASP.", "check_against_measurements": {"summary": "Barriers for holes were compared with 18 photoemission values from three groups, mostly of simple oxides on GaN. A change of insulator within one group's values was 0.63 eV off, against 1.03 eV for predicting no change, but among the metal oxides alone it was hardly better than predicting no change. Barriers for electrons failed the same check (1.6 eV off, no better than no change), and oxynitrides, the interface's own dipole and the other properties are unchecked.", "properties": {"barrier for holes": {"bar": "missed, with an error in a change of 0.63 eV, where 0.5 was allowed and predicting no change gives 1.03", "least_change_taken_as_resolved": "0.65 eV"}}, "failed": {"barrier for electrons": "an error in a change of 1.63 eV, against a bar of 0.50 and 1.60 for predicting no change"}}, "known_limit": "Against 12 measured cases on GaN and SiC, ten of this method's conduction edges were within about 0.8 eV, as often high as low. MgO's was about 3 eV too low, and that of an oxide of Al and Ti 1.5 eV too high. So a change in the barrier for electrons between insulators was no better than predicting none.", "caveats": ["By our own rule, a cell is partly crystallised if its cations' strongest Bragg peak is over half a perfect crystal's. Glassy ones have 0.15 to 0.4 of it, and some lie between.", "The hybrid's gaps of these glasses can miss those of real films by about 2 eV either way. Silica's is 9.9 eV against a measured 8.9 (Afanas'ev and Stesmans, 2000), and MgO's barriers on GaN are 2.3 eV for holes and 0.1 for electrons, against a measured 1.2 and 2.8 (Supardan and colleagues, 2019)."], "quench_ps": 13.8, "partly_crystallised": false, "density_g_cm3": 7.497, "optical_permittivity_zz": 4.089, "gap_ev": {"r2scan": 4.511, "hse06": 5.666, "dielectric_dependent_pbe0": 6.376, "dielectric_dependent_pbe0_with_vibrations": 5.899}, "cations": {"Hf": {"anions_around": 6.333, "median_bond_angstrom": 2.099}, "Sc": {"anions_around": 6.0, "median_bond_angstrom": 2.111}}, "largest_force_left_ev_angstrom": 0.023, "structure_from_learned_potential": {"lattice_angstrom": [[10.825, 0.0, 0.0], [0.0, 10.825, 0.0], [0.0, 0.0, 10.825]], "sites_fractional": [["O", 0.1304, 0.5915, 0.6043], ["Hf", 0.106, 0.1387, 0.2969], ["O", 0.7741, 0.7078, 0.3375], ["O", 0.6856, 0.4911, 0.6366], ["Hf", 0.332, 0.3346, 0.3401], ["O", 0.4695, 0.3308, 0.2041], ["O", 0.4629, 0.1348, 0.0567], ["Sc", 0.4432, 0.7597, 0.0978], ["O", 0.4699, 0.3792, 0.933], ["O", 0.3969, 0.8952, 0.7744], ["O", 0.1509, 0.4894, 0.0459], ["O", 0.5177, 0.0097, 0.3281], ["O", 0.3783, 0.4603, 0.4743], ["O", 0.7551, 0.9426, 0.4467], ["Hf", 0.6627, 0.0813, 0.7109], ["Hf", 0.4675, 0.9738, 0.9275], ["O", 0.9444, 0.2522, 0.9911], ["O", 0.8105, 0.914, 0.2233], ["Hf", 0.699, 0.7476, 0.8529], ["O", 0.396, 0.5868, 0.044], ["O", 0.5562, 0.761, 0.4532], ["O", 0.023, 0.6116, 0.8418], ["Hf", 0.8191, 0.1207, 0.465], ["Hf", 0.4418, 0.6184, 0.3596], ["Hf", 0.3528, 0.2589, 0.787], ["O", 0.6992, 0.1552, 0.0846], ["O", 0.7431, 0.2168, 0.8301], ["O", 0.0787, 0.106, 0.7345], ["O", 0.8109, 0.7795, 0.0033], ["O", 0.8387, 0.4794, 0.4646], ["O", 0.2985, 0.1505, 0.6387], ["O", 0.2065, 0.3674, 0.6964], ["Sc", 0.2307, 0.9795, 0.7305], ["Hf", 0.7062, 0.6437, 0.5301], ["O", 0.9788, 0.261, 0.2652], ["O", 0.9448, 0.2507, 0.5234], ["Hf", 0.847, 0.2626, 0.1464], ["O", 0.9233, 0.9903, 0.9376], ["O", 0.0671, 0.8493, 0.5313], ["Hf", 0.0178, 0.7218, 0.6664], ["Sc", 0.3357, 0.4118, 0.0726], ["O", 0.2401, 0.298, 0.9373], ["O", 0.3121, 0.9189, 0.5579], ["O", 0.297, 0.7424, 0.2525], ["O", 0.3365, 0.9156, 0.0557], ["Sc", 0.8312, 0.3721, 0.6208], ["Sc", 0.5589, 0.3814, 0.5413], ["O", 0.9751, 0.0351, 0.3903], ["O", 0.6553, 0.9572, 0.8632], ["O", 0.8703, 0.7732, 0.7754], ["Sc", 0.7621, 0.9548, 0.0521], ["Hf", 0.2146, 0.8262, 0.4254], ["Sc", 0.261, 0.1376, 0.0436], ["O", 0.109, 0.8438, 0.7843], ["O", 0.5156, 0.7621, 0.9261], ["Sc", 0.5991, 0.2484, 0.9493], ["O", 0.1064, 0.7546, 0.0589], ["Hf", 0.9826, 0.8064, 0.9242], ["Hf", 0.5599, 0.1654, 0.2329], ["O", 0.6551, 0.5739, 0.8756], ["Hf", 0.9133, 0.8472, 0.3947], ["O", 0.6913, 0.2396, 0.5743], ["Hf", 0.3008, 0.5337, 0.6349], ["Hf", 0.1487, 0.6135, 0.1802], ["O", 0.5398, 0.0012, 0.5933], ["Hf", 0.113, 0.4561, 0.8637], ["Hf", 0.828, 0.5337, 0.2953], ["O", 0.438, 0.6441, 0.7011], ["Hf", 0.6409, 0.8617, 0.2956], ["Hf", 0.4669, 0.8124, 0.6206], ["Hf", 0.1078, 0.2378, 0.6121], ["O", 0.0715, 0.7947, 0.2968], ["O", 0.5127, 0.1512, 0.8159], ["O", 0.5874, 0.9099, 0.1111], ["O", 0.1154, 0.0533, 0.1272], ["Hf", 0.9236, 0.1528, 0.8376], ["O", 0.3346, 0.6939, 0.498], ["O", 0.9999, 0.5545, 0.2559], ["Sc", 0.4054, 0.0678, 0.4845], ["O", 0.9791, 0.3347, 0.7483], ["O", 0.7301, 0.192, 0.3133], ["O", 0.2997, 0.0777, 0.875], ["O", 0.5488, 0.7018, 0.2314], ["Hf", 0.4727, 0.5667, 0.8737], ["O", 0.8366, 0.0655, 0.663], ["O", 0.297, 0.5043, 0.2562], ["O", 0.8794, 0.7178, 0.5378], ["O", 0.1957, 0.2378, 0.4357], ["O", 0.7705, 0.4229, 0.1611], ["O", 0.4482, 0.3885, 0.6897], ["O", 0.4716, 0.2327, 0.4173], ["Sc", 0.1882, 0.8903, 0.1623], ["O", 0.2407, 0.9885, 0.3353], ["O", 0.5974, 0.5252, 0.412], ["O", 0.2778, 0.5348, 0.8277], ["O", 0.2422, 0.2509, 0.196], ["O", 0.6464, 0.7617, 0.6698]]}, "structure_after_r2scan": {"lattice_angstrom": [[10.755, 0.263, 0.164], [0.263, 10.655, 0.076], [0.164, 0.076, 11.106]], "sites_fractional": [["O", 0.1307, 0.5952, 0.6119], ["Hf", 0.0995, 0.1567, 0.3017], ["O", 0.7881, 0.6875, 0.3383], ["O", 0.6741, 0.4822, 0.6367], ["Hf", 0.3318, 0.3343, 0.3443], ["O", 0.47, 0.3092, 0.2058], ["O", 0.4629, 0.1382, 0.0385], ["Sc", 0.4431, 0.7688, 0.108], ["O", 0.4805, 0.3928, 0.9391], ["O", 0.3963, 0.8944, 0.7686], ["O", 0.1589, 0.4953, 0.0541], ["O", 0.5132, 0.0036, 0.3337], ["O", 0.372, 0.4621, 0.4754], ["O", 0.7515, 0.9354, 0.429], ["Hf", 0.6684, 0.0683, 0.7015], ["Hf", 0.4594, 0.973, 0.9156], ["O", 0.9444, 0.2658, 0.9976], ["O", 0.8197, 0.8932, 0.2154], ["Hf", 0.7013, 0.7513, 0.8475], ["O", 0.3853, 0.6014, 0.0485], ["O", 0.5633, 0.7535, 0.4526], ["O", 0.023, 0.6166, 0.8562], ["Hf", 0.8151, 0.1136, 0.4568], ["Hf", 0.449, 0.6161, 0.362], ["Hf", 0.3438, 0.2532, 0.7824], ["O", 0.7038, 0.159, 0.0685], ["O", 0.7489, 0.2086, 0.8118], ["O", 0.0705, 0.108, 0.7378], ["O", 0.8114, 0.7763, 0.9944], ["O", 0.8454, 0.4721, 0.48], ["O", 0.288, 0.1519, 0.6405], ["O", 0.1966, 0.3717, 0.7089], ["Sc", 0.2269, 0.9799, 0.7294], ["Hf", 0.7114, 0.631, 0.5278], ["O", 0.9601, 0.2872, 0.2764], ["O", 0.9406, 0.2343, 0.5286], ["Hf", 0.8375, 0.2662, 0.1518], ["O", 0.9244, 0.9928, 0.9398], ["O", 0.0629, 0.8534, 0.5209], ["Hf", 0.014, 0.7343, 0.6576], ["Sc", 0.3471, 0.4115, 0.0782], ["O", 0.2487, 0.3028, 0.9433], ["O", 0.3089, 0.9232, 0.555], ["O", 0.3051, 0.7523, 0.2539], ["O", 0.3335, 0.931, 0.0616], ["Sc", 0.8189, 0.3561, 0.6301], ["Sc", 0.5516, 0.3738, 0.5385], ["O", 0.9693, 0.0339, 0.3698], ["O", 0.6534, 0.9555, 0.8604], ["O", 0.8705, 0.779, 0.7722], ["Sc", 0.7689, 0.9505, 0.0533], ["Hf", 0.2186, 0.8349, 0.4215], ["Sc", 0.2607, 0.1416, 0.0473], ["O", 0.1078, 0.844, 0.777], ["O", 0.5137, 0.7748, 0.9358], ["Sc", 0.5966, 0.2432, 0.935], ["O", 0.1091, 0.7655, 0.0599], ["Hf", 0.9881, 0.7977, 0.9207], ["Hf", 0.5615, 0.1378, 0.2103], ["O", 0.6515, 0.5788, 0.8722], ["Hf", 0.9149, 0.8376, 0.3874], ["O", 0.6855, 0.2291, 0.5696], ["Hf", 0.3023, 0.5332, 0.6403], ["Hf", 0.1654, 0.6229, 0.1827], ["O", 0.5409, 0.9963, 0.5939], ["Hf", 0.121, 0.4611, 0.8795], ["Hf", 0.8631, 0.5102, 0.3084], ["O", 0.4329, 0.6456, 0.7046], ["Hf", 0.6483, 0.8522, 0.2957], ["Hf", 0.4686, 0.8083, 0.6154], ["Hf", 0.1005, 0.2445, 0.618], ["O", 0.0808, 0.792, 0.2943], ["O", 0.5095, 0.1504, 0.8061], ["O", 0.5924, 0.9326, 0.1279], ["O", 0.1064, 0.0737, 0.1332], ["Hf", 0.9272, 0.1649, 0.8543], ["O", 0.3391, 0.6975, 0.4969], ["O", 0.0327, 0.55, 0.2759], ["Sc", 0.4113, 0.0691, 0.4876], ["O", 0.9678, 0.3343, 0.7464], ["O", 0.7241, 0.1771, 0.2957], ["O", 0.2887, 0.0779, 0.8746], ["O", 0.5543, 0.701, 0.2311], ["Hf", 0.4681, 0.5814, 0.8807], ["O", 0.8276, 0.0306, 0.6266], ["O", 0.3144, 0.5071, 0.256], ["O", 0.8784, 0.7168, 0.5366], ["O", 0.1872, 0.2488, 0.438], ["O", 0.776, 0.4344, 0.1722], ["O", 0.4389, 0.3804, 0.6867], ["O", 0.4653, 0.2356, 0.4316], ["Sc", 0.1763, 0.9029, 0.164], ["O", 0.2298, 0.9982, 0.3313], ["O", 0.5989, 0.5147, 0.4156], ["O", 0.2795, 0.5375, 0.8329], ["O", 0.2406, 0.2568, 0.2011], ["O", 0.646, 0.7545, 0.6689]]}, "run_times": ["r²SCAN and HSE06 on the channel's crystal in our DFT code (8 atoms): 8 s on 16 vCPUs (Intel Xeon).", "melt, quench and vibrations of the glass with PET-MAD, 6 runs (97 atoms): 1,925 to 2,149 s each on 4 vCPUs (AMD EPYC).", "r²SCAN relaxation of the glass in our DFT code, 6 runs (97 atoms): 108 to 354 s each on 16 vCPUs (AMD EPYC, Intel Xeon).", "levels of the glass in our DFT code, once with HSE06 and twice with dielectric-dependent PBE0, 6 runs (97 atoms): 325 to 1,279 s each on 16 vCPUs (AMD EPYC, Intel Xeon).", "melt and quench of the insulator on the channel with PET-MAD, 10 runs (274 atoms): 1,068 to 1,601 s each on 16 vCPUs (AMD EPYC).", "r²SCAN relaxation of the stack in our DFT code, 10 runs (370 atoms): 255 to 606 s each on 16 vCPUs (Intel Xeon)."]}